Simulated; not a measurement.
{"formula": "Sc2Rh2Zn", "space_group": "C2/c", "property": "orbital make-up of the electronic states", "method": {"name": "r²SCAN, with Löwdin's projections of the states", "program": "our DFT code", "known_error": "In our tests on 61 crystals, our DFT code and VASP agreed within 0.05 eV on a centre and 1 point on a share nine times in ten, but another choice of orbitals often changes a share by 10 to 60% of itself, and typically moves a centre by 0.1 eV, or by 0.3 for an early metal's d and 0.7 for a metal's p."}, "notes": ["Our DFT code projects the states on free atoms' orbitals, made orthogonal by Löwdin's method, and our own script averages over energy, so counts and shares are approximate.", "A shell's centre is the mean energy of the middle 80% of its filled states, over all its element's atoms, and its marks are the means around their 10% and 90% points. Its count includes its share of the bonds, so a formally empty shell has one too.", "In our tests against measurement (in arXiv:1505.05245 and arXiv:2007.11150), r²SCAN put the d states of Zn and Cd 1.6 to 3.2 eV too high.", "Energies are from the Fermi level, and states are counted down to −12 eV, or −17 for Sc 3d and Zn 3d. A shell may have gaps between its marks, so its centre is a mean and needn't be a level. Weight in a distant band can pull a mark far out, and the centre too.", "Densities of states are of both spins, and are converged to about 5%, except beside narrow peaks and in dips. Those at the Fermi level are averaged over about 0.1 eV, so beside a steep edge they take in its tail.", "The rest of the states lies in shells that aren't named, such as most elements' outer s, or in no orbital, as between the atoms. Most metals' empty p shells aren't projected on, so their neighbours' counts and shares take in part of that weight.", "The d shell of Sc is wide enough to take in part of the neighbours' states, so its weight in the filled states and at the Fermi level can be too high."], "values": {"filled_shells": {"Sc 3d": {"electrons_per_atom": 1.8, "centre_eV": -2.28, "lower_mark_eV": -4.3, "upper_mark_eV": -0.4}, "Rh 4d": {"electrons_per_atom": 8.5, "centre_eV": -2.6, "lower_mark_eV": -4.0, "upper_mark_eV": -1.2}, "Zn 3d": {"electrons_per_atom": 9.9, "centre_eV": -7.28, "lower_mark_eV": -7.4, "upper_mark_eV": -7.1}}, "states_at_the_fermi_level_per_eV_per_atom": 0.54, "mean_states_per_eV_per_atom_in_ranges_from_the_fermi_level": {"−1.5 to 0 eV": 0.63, "−0.3 to 0 eV": 0.46, "0 to 0.3 eV": 0.53, "0 to 1.5 eV": 0.74}, "shares_at_the_fermi_level_percent": {"Sc 3d": 43, "Rh 4d": 25, "Zn 3d": 1, "the rest": 32}, "states_at_the_fermi_level_per_eV_per_atom_of_its_element": {"Sc 3d": 0.58, "Rh 4d": 0.34, "Zn 3d": 0.016}}, "structure": {"cell": {"a": 9.84, "b": 5.023, "c": 7.427, "beta": 109.29}, "sites": [["Sc", "8f", 0.148, 0.1549, 0.1514], ["Rh", "8f", 0.1301, 0.3487, 0.5097], ["Zn", "4e", 0, 0.6808, 0.25]], "relaxed_in": "r²SCAN", "starting_structure": "a guess, made by putting other elements into a known structure and scaling its cell"}, "ground_state": {"method": "r²SCAN", "program": "our DFT code", "energy_above_hull_meV_per_atom": 137, "magnetic_order": "none"}, "notes_on_the_results": {"notes": ["Within 1.5 eV of the Fermi level the density of states, per eV and atom and averaged over about 0.1 eV, is highest (1.07) at −1.25 eV. Within 1.5 eV of the Fermi level it is lowest (0.41) at −0.25 eV."]}, "run_times": {"this_property": ["Our DFT code, r²SCAN single point with density of states (10 atoms, 320 k-points, 2,250-point k-mesh for the density of states): 48 s on 16 vCPUs (AMD EPYC)."]}}